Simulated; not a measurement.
{"formula": "Li2MnRuO6", "space_group": "C2", "property": "relaxed structure and formation energy", "method": {"name": "r²SCAN+U (U = 1.7 eV on Mn)", "program": "dft", "known_error": "On oxides and halides with a U in our tests, it missed measured formation enthalpies by 0.03 eV per atom and volumes by 1% on average. Its competing phases and elements may have used any of our builds. Put on one zero, their energies agreed within 0.13 meV per atom in nine of ten, but about one magnetic run in fifty ended in another state."}, "notes": ["A learned potential took the relaxation's first steps, and DFT finished it. No distortion of lower symmetry was looked for, except any that an order of spins or orbitals brings, so the crystal may be unstable against one.", "The hull is built from a list of measured and predicted phases of these elements, in the same method. Most of those were relaxed by a learned potential and then loosely by DFT, which in a few left the potential's cell as it was.", "The energies of the metals with a U, and of O₂, F₂ and Cl₂, each have a shift that is fitted to measured formation enthalpies.", "A label such as Li1 counts that element's sites, in the structure's order.", "The formation energy is relative to bcc Li, Mn's fitted energy, hcp Ru and O₂'s fitted energy.", "Our list of phases has no other structure of this formula, so none was compared.", "Its gap is called direct or indirect in the zone of the magnetic cell, which is twice as large as the crystal's primitive cell and folds its bands.", "The calculation leaves out spin–orbit coupling, which is strong on Ru, and can change or remove the moments, and with them the order and any gap.", "r²SCAN+U can choose the wrong magnetic order, or give one to a crystal that really has none."], "caution": "Some of these results are doubtful; see the notes after them.", "values": {"formation_energy_eV_per_atom": -1.649, "energy_above_hull_meV_per_atom": 79, "band_gap_eV": 0.41, "gap_is_direct": true, "least_direct_gap_eV": 0.41, "density_g_per_cm3": 4.25, "volume_Å3_per_atom": 10.39, "magnetic_order": "antiferromagnetic", "kind_of_order_is_decided_in_this_method": true, "net_moment_μB_per_formula_unit": 0.0, "dimensions_of_bonding": 3, "is_polar": true, "nearest_neighbours_Å": {"Mn–O": 1.87, "Ru–O": 1.88, "Li–O": 2.02}, "neighbours": {"Li1 and Li2": "6 O at 2.02 to 2.27 Å [LiO₆ octahedron, uneven bonds, angles 77 to 107°]", "Mn": "6 O (2 at 1.87, 2 at 1.89 and 2 at 1.91 Å) [MnO₆ octahedron, angles 80 to 99°]", "Ru": "6 O (2 at 1.88, 2 at 1.89 and 2 at 1.96 Å) [RuO₆ octahedron, angles 78 to 101°]", "O1, O2 and O3": "1 Ru at 1.88 to 1.96 Å, 1 Mn at 1.87 to 1.91 Å and 2 Li at 2.02 to 2.27 Å"}, "shortest_distances_of_other_pairs_Å": {"Li–Li": 2.74, "Mn–Ru": 2.87, "Li–Mn": 2.94, "Li–Ru": 2.98}, "lowest_mixture_of_other_formulas": [{"formula": "LiRuO3", "space_group": "Pnna", "share_of_atoms": 0.5, "formation_energy_eV_per_atom": -1.569, "structure_is_from": "our own calculations"}, {"formula": "Li4Mn5O12", "space_group": "C2/c", "share_of_atoms": 0.35, "formation_energy_eV_per_atom": -2.07, "structure_is_from": "the Materials Project"}, {"formula": "Li2MnO3", "space_group": "C2/m", "share_of_atoms": 0.1, "formation_energy_eV_per_atom": -2.198, "structure_is_from": "the Materials Project"}, {"formula": "O2", "share_of_atoms": 0.05}], "energy_above_that_mixture_meV_per_atom": 79}, "structure": {"cell": {"a": 4.838, "b": 9.02, "c": 4.925, "beta": 104.68}, "sites": [["Li", "2a", 0, 0, 0], ["Li", "2a", 0, 0.3036, 0], ["Mn", "2b", 0, 0.4822, 0.5], ["Ru", "2b", 0, 0.8, 0.5], ["O", "4c", 0.2008, 0.6421, 0.7166], ["O", "4c", 0.2479, 0.4479, 0.2701], ["O", "4c", 0.2482, 0.8449, 0.2742]], "relaxed_in": "r²SCAN+U (U = 1.7 eV on Mn)", "before_relaxation": {"source": "a calculated one from the Open Quantum Materials Database", "space_group": "C2", "cell": {"a": 4.894, "b": 8.822, "c": 4.903, "beta": 106.98}, "sites": [["Li", "2a", 0, 0, 0], ["Li", "2a", 0, 0.2956, 0], ["Mn", "2b", 0, 0.4812, 0.5], ["Ru", "2b", 0, 0.8047, 0.5], ["O", "4c", 0.2162, 0.6431, 0.7265], ["O", "4c", 0.2459, 0.4558, 0.2657], ["O", "4c", 0.249, 0.8366, 0.2669]]}}, "notes_on_the_results": {"notes": ["Through its 6 O, each Li shares edges with 3 Li, 2 Mn and 2 Ru, and corners with 2 Mn and 2 Ru. Through its 6 O, Mn shares edges with 4 Li and 3 Ru, and corners with 4 Li. Through its 6 O, Ru shares edges with 4 Li and 3 Mn, and corners with 4 Li.", "The relaxed crystal is itself among the listed phases, one from OQMD.", "Occupations of the d shells' natural orbitals, out of 1 for each spin, with U = 1.7 eV on Mn: Mn, majority 0.99, 0.98 × 2, 0.49, 0.47 and minority 0.33, 0.32, 0.15, 0.14, 0.12.", "The electrons with a U may settle in several states, and this is the lowest that a search found in this cell.", "The crystal has moments on Ru, which has no U, and in our tests on such compounds the gap in r²SCAN+U was typically a third of HSE06's."]}, "run_times": {"relaxation_and_ground_state": ["The learned potential PET-OMat, first guess at the structure, which DFT may not use (10 atoms): 12 s on 4 vCPUs (Intel Xeon).", "r²SCAN+U single point, 28 runs: from 8 s (10 atoms, 5×5×5 k-mesh, light settings) to 43 s (10 atoms, 96 k-points, spin-polarised) on 4 vCPUs, summing to 8.3 min.", "r²SCAN+U single point, 13 runs (spin-polarised): from 8 s (20 atoms, 75 k-points, light settings) to 29 s (20 atoms, 96 k-points, light settings) on 16 vCPUs (Intel Xeon), summing to 3.3 min.", "r²SCAN+U search for the lowest filling of the orbitals, 2 runs (spin-polarised, light settings): 7 s (20 atoms, 12 k-points) and 28 s (10 atoms, 3×3×3 k-mesh) on 4 vCPUs.", "r²SCAN+U relaxation, 3 runs (spin-polarised): from 12 s (10 atoms, 192 k-points, 7 steps) to 35 s (20 atoms, 108 k-points, 6 steps) on 16 vCPUs, summing to 63 s.", "r²SCAN+U single point with band energies, 2 runs (20 atoms, 216 k-points, spin-polarised): 27 s (bands at 23 k-points) and 61 s (bands at 174 k-points) on 16 vCPUs (Intel Xeon).", "Together these used 2.2 vCPU-hours."]}}